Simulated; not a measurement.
{"case": "S in place of N at the interface of In₀.₂₅Ga₀.₇₅N on GaN(0001)", "method": "The results below are calculated by density functional theory, and not measured. Each follows the name of its functional. The learned potential PET-MAD relaxed 95 starting structures. From its lowest and displacements of the best, r²SCAN in our DFT code (PAW, 500 eV, Gaussian smearing of 0.1 eV) relaxed 21 to 0.02 eV/Å on a shifted 4×4 k-mesh, and gave the listed sites' values on 10×10. The cell keeps the clean superlattice's size. HSE06, also in our DFT code, ran on the whole cell at r²SCAN's structures. Its value is its difference from r²SCAN on 4×4, added to r²SCAN's. Taking that on 3×3 instead moves the energies and shifts that are given by up to 0.01 eV. Band edges are the bulk crystal's in the same functional, placed in the cell by the potential at its atoms. For the lower density, only each region's lowest site, and any undistorted rival of a distorted one, were relaxed again by r²SCAN in a wider cell, with spin where they had it and values on 5×5. The meshes leave a change of under about 0.03 eV between the densities unresolved. A site has spin only where a moment is given. Nothing has spin–orbit coupling.", "check_against_measurements": "Eight partition energies, of B, P and As between Si or Ge and SiGe and of Be and Zn at junctions on GaAs and InP, were compared with values worked out from measured concentrations, after scaling to the measured alloy where that differed. r²SCAN had the preferred side right in all eight and missed them by 0.05 eV (root mean square), and HSE06 by 0.07 eV, against 0.12 eV for guessing no preference. Arsenic was tested only against Ge, and the values on Si are means over two ordered alloys, of which that with 25% Ge gave P no preference. No measurement tested the segregation energies to the interface itself, the shifts, the offsets, any interstitial, any other dopant or host, or any other sort of junction.", "numerical_checks": "In 13 cases at such junctions, r²SCAN single points in VASP came within 0.02 eV of our DFT code's for one segregation energy each and any shift, and a finer k-mesh moved those by up to 0.02 eV. A longer search found no lower site for that energy. In eight more, with Li, Na, Cu, Br, Tl, Pb, Sc and Cd, r²SCAN in VASP came within 0.03 eV.", "limits": "This is one ordered interface at 0 K, with one dopant atom in each cell. It has no steps, dislocations, vacancies, clusters or second phases, which can dominate a real sample, and nothing tests whether so much of the dopant would dissolve.", "interface": "Calculated figures here are r²SCAN's, unless another method is named. The cell is a coherent (0001) superlattice of 23 Å of GaN and 24 Å of In₀.₂₅Ga₀.₇₅N, in the wurtzite structure, at r²SCAN's lattice constant of GaN (a = 3.183 Å). The In₀.₂₅Ga₀.₇₅N is compressed by 2.8% in the plane. The In₀.₂₅Ga₀.₇₅N is an ordered stand-in for the random alloy, in which every N has one In and three Ga neighbours. The two interfaces have opposite polarisation charges, and the doped one, in the cell's middle, has the In₀.₂₅Ga₀.₇₅N on the Ga-polar face. In the clean cell no carriers screen those charges, so an electron's energy changes by +0.24 eV/nm upwards through the GaN and by −0.24 through the In₀.₂₅Ga₀.₇₅N. These fields depend on the layers' thicknesses, and a dopant's carriers can screen them. The atoms and the period were relaxed in r²SCAN from the ideal lattice's sites. No intermixed or stepped interface was tried, and there are no dislocations.", "definitions": "The segregation energy is that of the cell with S on the lowest site found at the interface, less that with it on the lowest found in one side's interior, both in place of N. It is negative where the dopant prefers the interface, which reaches from about 4.4 Å under the boundary to 2.7 Å over it. The boundary is the height at which GaN, below, meets In₀.₂₅Ga₀.₇₅N. The energies in sites count from that lowest site at the interface. Every cell is neutral and has one dopant, so in an interior too the dopants form a sheet. Its carriers can pass to the other side, 1 to 2 nm away, so that reference isn't a bulk crystal's at a set Fermi level. The shift is the rise that the dopant gives to the bands of In₀.₂₅Ga₀.₇₅N against those of GaN, from the electrostatic potential at each side's deep atoms, followed along its slope to the boundary. Only one of the cell's two interfaces is doped. An offset is the edge of In₀.₂₅Ga₀.₇₅N less that of GaN. It wasn't tried in place of Ga or In or as an interstitial, where it may lie lower.", "warnings": ["Some of these results are doubtful; see the notes after them."], "dopant_density_in_1e14_per_cm2": 2.85, "segregation_energy_eV": {"from the interior of GaN": {"r2SCAN": -0.49, "HSE06": -0.49}, "from the interior of In₀.₂₅Ga₀.₇₅N": {"r2SCAN": -0.14, "HSE06": -0.12}}, "band_offset_shift_eV": {"r2SCAN": null, "HSE06": null}, "lowest_site_at_the_interface": {"relaxed_in": "r2SCAN", "place": "the first atomic layer of In₀.₂₅Ga₀.₇₅N", "sort": "in place of N", "height_over_the_boundary_A": 1.0, "neighbours": "4 Ga at 2.22 to 2.31 Å", "replaces_atom": 75}, "partition_energy_eV": {"inside In₀.₂₅Ga₀.₇₅N less inside GaN": {"r2SCAN": -0.35, "HSE06": -0.37}}, "band_offsets_eV": {"r2SCAN": {"clean": {"valence": 0.21, "conduction": -0.57}}, "HSE06": {"clean": {"valence": 0.21, "conduction": -0.6}}}, "at_a_lower_density_in_r2SCAN": {"dopant_density_in_1e14_per_cm2": 0.95, "segregation_energy_eV": {"from the interior of GaN": -0.65, "from the interior of In₀.₂₅Ga₀.₇₅N": -0.18}, "band_offset_shift_eV": null, "neighbours_at_the_interface": "4 Ga at 2.28 to 2.30 Å"}, "sites": [{"relaxed_in": "r2SCAN", "place": "the interior of GaN", "sort": "in place of N", "height_over_the_boundary_A": -12.0, "neighbours": "4 Ga at 2.22 to 2.29 Å", "replaces_atom": 33, "counts_as_the_interface": false, "energy_eV": {"r2SCAN": 0.49, "HSE06": 0.49}}, {"relaxed_in": "r2SCAN", "place": "the sixth atomic layer of GaN", "sort": "in place of N", "height_over_the_boundary_A": -6.9, "neighbours": "4 Ga at 2.22 to 2.29 Å", "replaces_atom": 51, "counts_as_the_interface": false, "energy_eV": {"r2SCAN": 0.44}}, {"relaxed_in": "r2SCAN", "place": "the fourth atomic layer of GaN", "sort": "in place of N", "height_over_the_boundary_A": -4.3, "neighbours": "4 Ga at 2.22 to 2.29 Å", "replaces_atom": 57, "counts_as_the_interface": true, "energy_eV": {"r2SCAN": 0.38}, "band_offset_shift_eV": {"r2SCAN": null}}, {"relaxed_in": "r2SCAN", "place": "the second atomic layer of GaN", "sort": "in place of N", "height_over_the_boundary_A": -1.7, "neighbours": "4 Ga at 2.22 to 2.28 Å", "replaces_atom": 65, "counts_as_the_interface": true, "energy_eV": {"r2SCAN": 0.31}, "band_offset_shift_eV": {"r2SCAN": null}}, {"relaxed_in": "r2SCAN", "place": "the second atomic layer of GaN", "sort": "in place of N", "height_over_the_boundary_A": -1.7, "neighbours": "4 Ga at 2.21 to 2.29 Å", "replaces_atom": 67, "counts_as_the_interface": true, "energy_eV": {"r2SCAN": 0.25}, "band_offset_shift_eV": {"r2SCAN": null}}, {"relaxed_in": "r2SCAN", "place": "the first atomic layer of In₀.₂₅Ga₀.₇₅N", "sort": "in place of N", "height_over_the_boundary_A": 1.0, "neighbours": "4 Ga at 2.22 to 2.31 Å", "replaces_atom": 75, "counts_as_the_interface": true, "energy_eV": {"r2SCAN": 0.0, "HSE06": 0.0}, "band_offset_shift_eV": {"r2SCAN": null, "HSE06": null}}, {"relaxed_in": "r2SCAN", "place": "the interior of In₀.₂₅Ga₀.₇₅N", "sort": "in place of N", "height_over_the_boundary_A": 11.8, "neighbours": "3 Ga at 2.21 Å and 1 In at 2.47 Å", "replaces_atom": 107, "counts_as_the_interface": false, "energy_eV": {"r2SCAN": 0.14, "HSE06": 0.12}}], "change_in_an_electrons_potential_energy": {"about": "In r²SCAN, with the dopant on that lowest site: the median over the other atoms in slices of 4 Å, against the deep atoms of GaN.", "height_over_the_boundary_A": [-22, -18, -14, -10, -6, -2, 2, 6, 10, 14, 18, 22], "eV": [0.44, 0.31, 0.14, -0.07, -0.36, -0.77, -0.89, -0.19, 0.12, 0.4, 0.48, 0.5]}, "why_null": ["For r²SCAN's shift, HSE06's shift, the lower density's shift and a shift in sites: the doped cell has a partly filled band or bent bands, so that the shift depends on where it's read."], "structures": {"about": "Cartesian positions in Å, both relaxed in r²SCAN. The doped one has the lowest site at the interface, and began from PET-MAD's relaxed structure. Atoms count from 1.", "cell": [[6.3656, 0.0, 0.0], [-3.1828, 5.5127, 0.0], [0.0, 0.0, 47.6252]], "boundary_z": 23.07, "clean": ["N 0.000 1.827 0.677", "N -1.602 4.600 0.676", "N 3.183 1.838 0.812", "N 1.601 4.600 0.677", "Ga 1.579 0.912 1.369", "Ga 4.786 0.912 1.369", "Ga 0.000 3.675 1.312", "Ga 3.182 3.690 1.369", "N 1.584 0.915 3.312", "N 4.781 0.915 3.312", "N 0.000 3.676 3.276", "N 3.182 3.684 3.312", "Ga 0.000 1.843 3.950", "Ga -1.588 4.592 3.950", "Ga 3.183 1.838 3.939", "Ga 1.587 4.592 3.950", "N 0.000 1.841 5.897", "N -1.589 4.593 5.897", "N 3.182 1.838 5.890", "N 1.588 4.593 5.897", "Ga 1.592 0.920 6.538", "Ga 4.773 0.920 6.538", "Ga -0.001 3.676 6.546", "Ga 3.182 3.675 6.538", "N 1.591 0.919 8.487", "N 4.774 0.919 8.487", "N -0.001 3.676 8.492", "N 3.182 3.676 8.487", "Ga 0.000 1.838 9.133", "Ga -1.593 4.595 9.133", "Ga 3.182 1.838 9.132", "Ga 1.591 4.595 9.133", "N -0.001 1.838 11.081", "N -1.592 4.595 11.081", "N 3.182 1.838 11.080", "N 1.591 4.595 11.081", "Ga 1.591 0.919 11.726", "Ga 4.773 0.919 11.726", "Ga -0.001 3.676 11.726", "Ga 3.182 3.675 11.726", "N 1.591 0.919 13.674", "N 4.773 0.919 13.674", "N -0.001 3.676 13.675", "N 3.182 3.675 13.674", "Ga -0.001 1.837 14.319", "Ga -1.593 4.595 14.319", "Ga 3.182 1.838 14.320", "Ga 1.591 4.595 14.319", "N -0.002 1.837 16.267", "N -1.594 4.595 16.267", "N 3.181 1.838 16.268", "N 1.591 4.595 16.267", "Ga 1.590 0.919 16.914", "Ga 4.772 0.919 16.914", "Ga -0.002 3.676 16.907", "Ga 3.181 3.675 16.914", "N 1.590 0.919 18.863", "N 4.772 0.919 18.864", "N -0.002 3.675 18.853", "N 3.181 3.675 18.863", "Ga -0.002 1.843 19.503", "Ga -1.589 4.592 19.503", "Ga 3.181 1.838 19.513", "Ga 1.585 4.592 19.504", "N -0.002 1.847 21.450", "N -1.586 4.589 21.450", "N 3.181 1.838 21.468", "N 1.581 4.589 21.450", "Ga 1.579 0.913 22.090", "Ga 4.782 0.913 22.090", "Ga -0.002 3.675 22.125", "Ga 3.181 3.687 22.090", "N 1.507 0.871 24.020", "N 4.854 0.871 24.020", "N -0.002 3.675 24.101", "N 3.180 3.769 24.020", "Ga -0.002 1.816 24.722", "Ga -1.612 4.604 24.722", "In 3.181 1.837 24.815", "Ga 1.608 4.604 24.722", "N -0.002 1.739 26.676", "N -1.678 4.642 26.676", "N 3.181 1.837 26.949", "N 1.674 4.642 26.676", "Ga 1.552 0.896 27.436", "Ga 4.810 0.896 27.436", "In -0.002 3.674 27.480", "Ga 3.181 3.719 27.436", "N 1.494 0.863 29.384", "N 4.869 0.863 29.384", "N -0.001 3.674 29.625", "N 3.182 3.785 29.384", "Ga -0.001 1.798 30.142", "Ga -1.627 4.613 30.142", "In 3.182 1.837 30.155", "Ga 1.625 4.613 30.143", "N -0.001 1.730 32.087", "N -1.685 4.647 32.087", "N 3.182 1.837 32.310", "N 1.684 4.647 32.087", "Ga 1.559 0.900 32.838", "Ga 4.805 0.900 32.838", "In -0.001 3.675 32.864", "Ga 3.182 3.711 32.838", "N 1.499 0.866 34.784", "N 4.866 0.866 34.784", "N 0.000 3.675 35.015", "N 3.182 3.782 34.784", "Ga 0.000 1.800 35.537", "Ga -1.625 4.613 35.536", "In 3.183 1.838 35.562", "Ga 1.624 4.613 35.536", "N 0.000 1.731 37.482", "N -1.685 4.648 37.482", "N 3.183 1.838 37.712", "N 1.684 4.648 37.482", "Ga 1.559 0.901 38.235", "Ga 4.806 0.901 38.235", "In 0.000 3.676 38.259", "Ga 3.182 3.713 38.235", "N 1.500 0.867 40.180", "N 4.865 0.867 40.180", "N 0.000 3.676 40.410", "N 3.183 3.781 40.180", "Ga 0.000 1.800 40.930", "Ga -1.625 4.614 40.930", "In 3.183 1.839 40.966", "Ga 1.625 4.614 40.930", "N 0.000 1.730 42.874", "N -1.685 4.649 42.874", "N 3.183 1.838 43.121", "N 1.685 4.649 42.874", "Ga 1.553 0.898 43.634", "Ga 4.812 0.898 43.634", "In 0.000 3.676 43.645", "Ga 3.183 3.720 43.634", "N 1.487 0.859 45.581", "N 4.878 0.859 45.581", "N 0.000 3.676 45.788", "N 3.183 3.797 45.581", "Ga 0.000 1.813 46.339", "Ga -1.613 4.607 46.339", "In 3.183 1.838 46.310", "Ga 1.613 4.607 46.339"], "doped": ["N 0.007 1.837 0.719", "N -1.594 4.610 0.719", "N 3.190 1.848 0.854", "N 1.608 4.610 0.719", "Ga 1.586 0.922 1.397", "Ga 4.793 0.922 1.397", "Ga 0.007 3.686 1.340", "Ga 3.190 3.699 1.397", "N 1.591 0.925 3.342", "N 4.787 0.925 3.342", "N 0.006 3.685 3.305", "N 3.189 3.693 3.342", "Ga 0.006 1.853 3.963", "Ga -1.581 4.602 3.963", "Ga 3.189 1.848 3.951", "Ga 1.593 4.602 3.963", "N 0.006 1.850 5.912", "N -1.583 4.602 5.912", "N 3.189 1.848 5.905", "N 1.595 4.602 5.912", "Ga 1.599 0.929 6.534", "Ga 4.779 0.929 6.534", "Ga 0.006 3.685 6.543", "Ga 3.189 3.684 6.534", "N 1.598 0.929 8.487", "N 4.780 0.929 8.487", "N 0.006 3.685 8.492", "N 3.189 3.685 8.487", "Ga 0.006 1.847 9.112", "Ga -1.586 4.605 9.112", "Ga 3.189 1.848 9.112", "Ga 1.598 4.605 9.112", "N 0.006 1.848 11.066", "N -1.585 4.605 11.066", "N 3.189 1.848 11.067", "N 1.598 4.605 11.066", "Ga 1.597 0.929 11.688", "Ga 4.781 0.929 11.688", "Ga 0.007 3.686 11.687", "Ga 3.189 3.687 11.688", "N 1.597 0.930 13.644", "N 4.782 0.930 13.644", "N 0.007 3.687 13.644", "N 3.190 3.688 13.644", "Ga 0.007 1.850 14.265", "Ga -1.584 4.605 14.265", "Ga 3.190 1.849 14.256", "Ga 1.598 4.605 14.265", "N 0.008 1.851 16.227", "N -1.583 4.606 16.227", "N 3.191 1.850 16.211", "N 1.598 4.606 16.227", "Ga 1.605 0.935 16.833", "Ga 4.776 0.935 16.833", "Ga 0.008 3.688 16.847", "Ga 3.191 3.681 16.834", "N 1.611 0.939 18.794", "N 4.771 0.939 18.795", "N 0.008 3.689 18.824", "N 3.191 3.676 18.795", "Ga 0.008 1.826 19.394", "Ga -1.605 4.620 19.395", "Ga 3.191 1.851 19.460", "Ga 1.621 4.620 19.394", "N 0.009 1.820 21.360", "N -1.610 4.623 21.361", "N 3.191 1.851 21.450", "N 1.627 4.623 21.360", "Ga 1.589 0.926 22.062", "Ga 4.794 0.926 22.061", "Ga 0.009 3.689 21.718", "Ga 3.192 3.702 22.062", "N 1.526 0.890 24.020", "N 4.858 0.889 24.020", "S 0.010 3.689 24.026", "N 3.192 3.775 24.020", "Ga 0.010 1.637 24.875", "Ga -1.768 4.715 24.874", "In 3.192 1.852 24.875", "Ga 1.787 4.716 24.875", "N 0.008 1.735 26.772", "N -1.684 4.667 26.772", "N 3.191 1.852 27.004", "N 1.701 4.667 26.773", "Ga 1.576 0.919 27.570", "Ga 4.807 0.919 27.570", "In 0.008 3.690 27.576", "Ga 3.191 3.717 27.570", "N 1.510 0.880 29.482", "N 4.876 0.880 29.482", "N 0.010 3.689 29.702", "N 3.193 3.795 29.482", "Ga 0.010 1.815 30.253", "Ga -1.613 4.626 30.253", "In 3.193 1.851 30.290", "Ga 1.633 4.626 30.253", "N 0.010 1.746 32.175", "N -1.674 4.661 32.175", "N 3.192 1.852 32.413", "N 1.693 4.661 32.175", "Ga 1.567 0.913 32.944", "Ga 4.818 0.913 32.944", "In 0.009 3.689 32.973", "Ga 3.192 3.729 32.944", "N 1.508 0.879 34.870", "N 4.877 0.879 34.870", "N 0.010 3.689 35.103", "N 3.192 3.797 34.870", "Ga 0.010 1.813 35.632", "Ga -1.615 4.627 35.632", "In 3.192 1.852 35.658", "Ga 1.634 4.627 35.632", "N 0.010 1.744 37.562", "N -1.675 4.661 37.562", "N 3.192 1.851 37.792", "N 1.694 4.661 37.562", "Ga 1.569 0.914 38.318", "Ga 4.816 0.914 38.318", "In 0.009 3.689 38.345", "Ga 3.192 3.726 38.318", "N 1.509 0.879 40.251", "N 4.874 0.879 40.251", "N 0.009 3.688 40.483", "N 3.192 3.793 40.251", "Ga 0.009 1.812 41.002", "Ga -1.616 4.626 41.002", "In 3.192 1.851 41.038", "Ga 1.634 4.626 41.002", "N 0.008 1.740 42.937", "N -1.677 4.660 42.937", "N 3.191 1.849 43.186", "N 1.695 4.660 42.937", "Ga 1.561 0.909 43.693", "Ga 4.821 0.909 43.693", "In 0.009 3.687 43.702", "Ga 3.191 3.731 43.693", "N 1.493 0.869 45.635", "N 4.887 0.869 45.635", "N 0.007 3.686 45.842", "N 3.190 3.808 45.635", "Ga 0.007 1.824 46.384", "Ga -1.605 4.617 46.384", "In 3.190 1.849 46.351", "Ga 1.620 4.617 46.384"]}, "notes_on_the_results": {"warnings": ["The clean cell has a built-in field, so its band edges are followed to the boundary, and in r²SCAN its offsets change by 0.05 eV for each Å by which that is placed differently.", "The cell's built-in field acts on any carriers that the dopant frees, so its values depend on the layers' thickness.", "In r²SCAN the segregation energy from GaN changes by −0.16 eV at the lower density, so the main value isn't a lone dopant's."]}, "run_times": ["r²SCAN relaxation in our DFT code, 22 runs (144 atoms): 91 to 378 s each on 16 vCPUs (AMD EPYC).", "search of the dopant's sites with the learned potential PET-MAD (144 atoms): 204 s on 16 vCPUs (AMD EPYC).", "r²SCAN single point in our DFT code, 16 runs (144 atoms): 48 to 634 s each on 16 vCPUs (AMD EPYC).", "r²SCAN single point in our DFT code, 7 runs (144 atoms): 277 to 353 s each on 32 vCPUs (AMD EPYC).", "HSE06 single point in our DFT code, 8 runs (144 atoms): 88 to 206 s each on 32 vCPUs (AMD EPYC).", "r²SCAN relaxation in our DFT code, 4 runs (432 atoms): 257 to 857 s each on 32 vCPUs (AMD EPYC).", "r²SCAN single point in our DFT code, 4 runs (432 atoms): 497 to 2,128 s each on 60 vCPUs (AMD EPYC, Intel Xeon).", "r²SCAN band edges of a bulk crystal in our DFT code, 4 runs (4 to 16 atoms): 6 to 20 s each on 16 vCPUs (AMD EPYC).", "HSE06 band edges of a bulk crystal in our DFT code, 2 runs (4 to 16 atoms): 10 to 43 s each on 16 vCPUs (AMD EPYC)."]}